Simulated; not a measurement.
{"formula": "Ba2MnF6", "space_group": "P-3m1", "property": "effective masses", "method": {"name": "r²SCAN+U without spin–orbit coupling or phonons, as the bare bands' conductivity masses, averaged over each edge's carriers at 300 K", "program": "The DFT code and BoltzTraP2 26.3.1"}, "notes": ["A carrier's mass is the harmonic mean over directions.", "The distance to the next band is the least at one k-point, among the states within 0.1 eV of the edge.", "The masses are averaged over magnetic domains.", "The moments are held in their order, which a real crystal may have lost at 300 K. Another order, even of nearly the same energy, can halve or double a heavy mass.", "Values are capped at 50 mₑ. A heavier mass is only rough, and the interpolation's noise can make it far too light.", "These masses can depend strongly on the U, and with the same U two codes differed by a quarter in one of our tests. Real carriers in such a crystal may hop as small polarons, which are left out.", "The remaining notes are on the crystal's structure and ground state.", "In our tests on five chlorides and bromides, the gap in r²SCAN with a U was up to 1.5 eV too narrow. We have tested no fluoride, whose gap may be several eV too narrow.", "r²SCAN+U can choose the wrong magnetic order, or give one to a crystal that really has none."], "caution": "Some of these results are doubtful; see the notes after them.", "structure": {"cell": {"a": 5.949, "c": 4.426}, "sites": [["Ba", "2d", "1/3", "2/3", 0.2677], ["Mn", "1a", 0, 0, 0], ["F", "6i", 0.1768, 0.8232, 0.7619]], "relaxed_in": "r²SCAN+U (U = 1.7 eV on Mn)", "starting_structure": "a calculated one from the Alexandria database"}, "values": {"electron_mass_mₑ": 0.55, "electron_masses_by_direction_mₑ": {"in the ab plane": 0.52, "along c": 0.62}, "electron_density_of_states_mass_mₑ": 0.53, "effective_density_of_conduction_states_at_300_K_per_cm3": 9.7e+18, "distance_to_the_next_conduction_band_of_its_spin_eV": 0.22, "hole_mass_mₑ": 12, "hole_masses_by_direction_mₑ": {"in the ab plane": 8.3, "along c": "over 50"}, "hole_density_of_states_mass_mₑ": 18, "effective_density_of_valence_states_at_300_K_per_cm3": 2e+21, "distance_to_the_next_valence_band_of_its_spin_eV": 0.0}, "ground_state": {"method": "r²SCAN+U", "program": "dft", "energy_above_hull_meV_per_atom": 12, "magnetic_order": "antiferromagnetic", "kind_of_order_is_decided_in_this_method": false}, "notes_on_the_results": {"notes": ["Holes: 8.32 mₑ in the ab plane and 470 along c, with a harmonic mean of 12.4. Their density-of-states mass, with all bands and valleys, is 18.5 mₑ. At the edge's own wavevector, the next band of its spin lies 0.11 eV lower. Among the states within 0.1 eV of the edge, that vertical distance falls to zero.", "The magnetic cell is twice as large as the crystal's primitive cell. That folds the bands, so the next band can be the same one, brought from another wavevector.", "The remaining notes are on the crystal's structure and ground state.", "The magnetic order is undecided, since the lowest states are too close to rank with confidence.", "The gap depends on the order: in r²SCAN+U and on the same k-points, another state, with a net moment of 5.0 μB per formula unit, has a gap that is 0.17 eV narrower."], "on_the_method": {"known_error": "We have no test on magnets or on bands as narrow as its holes', whose masses depend strongly on the functional and the U, and whose real carriers often hop as small polarons."}}, "run_times": {"this_property": ["r²SCAN+U single point with band energies, 6 runs (18 atoms, 240 k-points, spin-polarised): from 13 s (bands at 1 k-point) to 59 s (bands at 297 k-points) on 16 vCPUs (AMD EPYC), summing to 3.5 min.", "BoltzTraP2, band interpolation and Boltzmann transport (18 atoms, 12 bands, 436 irreducible k-points): 8 s on 4 vCPUs (AMD EPYC).", "Together these used 56 vCPU-minutes."]}}